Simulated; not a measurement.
{"formula": "MgRuGa", "space_group": "Pmmm", "property": "Bader charges", "method": {"name": "r²SCAN, with Bader's analysis of the density", "program": "our DFT code", "known_error": "In our tests on over 100 crystals, our DFT code's and VASP's mean charges of an element differed by 0.01 e in the median, and by about 0.3 e at most, in perchlorates, where our DFT code's match a calculation with all the electrons."}, "notes": ["A Bader charge is not an oxidation state: in a salt it's usually smaller, and in an alloy it also counts how the atoms share the space.", "Our own script averages the atoms' charges, and gives any maximum of the density on a bond between two like atoms of a non-metal or metalloid to those atoms.", "Electrons between the atoms, as in an electride, count as an atom's unless the density has a maximum there.", "The remaining notes are on the crystal's structure and ground state.", "r²SCAN can give a metal moments that are too large, or that the real one lacks, and can choose the wrong order."], "caution": "The crystal's structure or ground state is in some doubt; see the notes after the results.", "structure": {"cell": {"a": 2.893, "b": 4.083, "c": 4.625}, "sites": [["Mg", "1a", 0, 0, 0], ["Ru", "1d", 0.5, 0, 0.5], ["Ga", "1g", 0, 0.5, 0.5]], "relaxed_in": "r²SCAN", "starting_structure": "a calculated one from the Alexandria database"}, "values": {"mean_charges_e": {"Mg": 1.5, "Ru": -1.58, "Ga": 0.08}, "mean_basin_volumes_Å3": {"Mg": 7.4, "Ru": 28.1, "Ga": 19.1}}, "ground_state": {"method": "r²SCAN", "program": "our DFT code", "energy_above_hull_meV_per_atom": 43, "magnetic_order": "antiferromagnetic", "kind_of_order_is_decided_in_this_method": false}, "notes_on_the_results": {"notes": ["The remaining notes are on the crystal's structure and ground state.", "Another structure of this formula, one from OQMD in space group Cmcm, lies 14 meV per atom below the crystal.", "The magnetic order is undecided, since the lowest states are too close to rank with confidence.", "The ground state leaves out spin–orbit coupling, which is strong on Ru, and can change or remove the moments, and with them the order and any gap."]}, "run_times": {"this_property": ["Our DFT code, r²SCAN single point with Bader charges (6 atoms, 1,920 k-points, spin-polarised): 32 s on 16 vCPUs (Intel Xeon)."]}}